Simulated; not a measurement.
{"formula": "Cs2Sn3Sb2S10", "space_group": "P2_1/c", "property": "lattice thermal conductivity", "of": {"temperature_K": 300}, "method": {"name": "the phonons' Boltzmann equation with three-phonon, four-phonon and isotope scattering, and wave-like tunnelling between branches, on forces from r²SCAN+rVV10", "program": "The DFT code, phono3py 4.13 and FourPhonon 1.3, with our own scripts for the force constants", "known_error": "In our test of r²SCAN near 300 K on 44 crystals that are bonded in three dimensions, it lay typically 13% above single crystals' measured values and 50% above polycrystals', and one in ten was off by a factor of 2."}, "notes": ["The crystal is taken as perfectly ordered, and any mixing of its elements on one kind of site, as in a solid solution, would usually lower the conductivity, and greatly if their masses differ widely.", "The conductivity is a mean over directions, for the perfect lattice as it is at 0 K, whether or not that survives to this temperature.", "The force constants were fitted to the forces in 70 randomly displaced supercells, with Born charges found by perturbation theory with r²SCAN.", "The strongest bonds set the cubic forces' share, which says little of a loosely held atom.", "The carriers' medians are weighted by the heat that each mode carries, and that of the free path needn't be the product of the other two. These medians follow whichever modes still carry the heat, so more scattering can raise them.", "Branches are counted from the lowest at each wavevector.", "The phonons' mesh has 175 wavevectors, and a listed mode's share of the heat is that of all its equivalent wavevectors together. The modes nearest Γ also stand for the longer waves that the mesh misses, so their shares, and those of the lowest frequencies, depend on the mesh.", "Tunnelling between branches is in the conductivity, and is left out of the shares of the heat and of the medians.", "An element's sites are numbered in the order in which the structure lists them.", "Wavevectors q are in the reciprocal axes of the conventional cell.", "The values leave out spin–orbit coupling.", "The remaining notes are on the crystal's structure and ground state.", "The gap in r²SCAN+rVV10 is typically 20 to 30% too narrow, by our tests."], "structure": {"cell": {"a": 7.009, "b": 13.501, "c": 12.037, "beta": 120.37}, "sites": [["Cs", "4e", 0.0345, 0.1634, 0.6514], ["Sn", "2a", 0, 0, 0], ["Sn", "4e", 0.3955, 0.0514, 0.344], ["Sb", "4e", 0.4934, 0.1461, 0.0934], ["S", "4e", 0.0038, 0.0617, 0.2037], ["S", "4e", 0.0962, 0.172, 0.958], ["S", "4e", 0.4269, 0.5271, 0.6346], ["S", "4e", 0.4292, 0.805, 0.6856], ["S", "4e", 0.4285, 0.1045, 0.5538]], "relaxed_in": "r²SCAN+rVV10", "starting_structure": "a calculated one from the Materials Project"}, "values": {"conductivity_W_per_m_K": 0.62, "conductivity_by_axis_W_per_m_K": {"a": 0.52, "b": 0.47, "c": 0.77}, "principal_conductivities_W_per_m_K": [0.47, 0.51, 0.88], "isotopically_pure_conductivity_W_per_m_K": 0.62, "conductivity_in_100_nm_grains_W_per_m_K": 0.51, "conductivity_by_axis_within_one_100_nm_grain_W_per_m_K": {"a": 0.43, "b": 0.36, "c": 0.65}, "frequency_below_which_heat_is_carried_in_100_nm_grains_cm-1": {"50%": 24, "90%": 92}, "percent_of_heat_by_the_lowest_three_branches_in_100_nm_grains": 63, "lattice_thermal_diffusivity_mm2_per_s": 0.47, "isochoric_heat_capacity_MJ_per_m3_K": 1.32, "heat_carriers": {"median_free_path_nm": 21, "median_speed_km_per_s": 1.5, "median_lifetime_ps": 12, "percent_of_heat_capacity_that_carries_half_the_heat": 0.53}, "frequency_below_which_heat_is_carried_cm-1": {"50%": 22, "90%": 80}, "percent_of_heat_by_frequency_cm-1": {"0 to 20": 39, "20 to 40": 43, "40 to 60": 5, "60 to 80": 3, "80 to 100": 3, "100 to 120": 1, "120 to 140": 1, "over 140": 5}, "percent_of_heat_by_branch": {"1": 26, "2": 23, "3": 21, "4": 4, "5": 5, "6": 2, "7 to 102": 19}, "modes_that_carry_the_most_heat": [{"branch": 1, "at": "q = (0, 0, 1/5)", "equivalent_wavevectors": 2, "frequency_cm-1": 11, "speed_km_per_s": 1.6, "lifetime_ps": 73, "percent_of_heat": 3.7}, {"branch": 1, "at": "q = (0, 1/5, 0)", "equivalent_wavevectors": 2, "frequency_cm-1": 7, "speed_km_per_s": 1.5, "lifetime_ps": 110, "percent_of_heat": 3.2}, {"branch": 3, "at": "q = (1/7, 0, 0)", "equivalent_wavevectors": 2, "frequency_cm-1": 24, "speed_km_per_s": 3.0, "lifetime_ps": 17, "percent_of_heat": 3.1}, {"branch": 3, "at": "q = (0, 1/5, 0)", "equivalent_wavevectors": 2, "frequency_cm-1": 12, "speed_km_per_s": 2.4, "lifetime_ps": 40, "percent_of_heat": 3.1}, {"branch": 3, "at": "q = (0, 1/5, 1/5)", "equivalent_wavevectors": 4, "frequency_cm-1": 24, "speed_km_per_s": 2.6, "lifetime_ps": 12, "percent_of_heat": 2.5}, {"branch": 2, "at": "q = (0, 1/5, 1/5)", "equivalent_wavevectors": 4, "frequency_cm-1": 15, "speed_km_per_s": 1.7, "lifetime_ps": 25, "percent_of_heat": 2.3}, {"branch": 3, "at": "q = (1/7, 1/5, −1/5)", "equivalent_wavevectors": 4, "frequency_cm-1": 22, "speed_km_per_s": 2.3, "lifetime_ps": 13, "percent_of_heat": 2.3}, {"branch": 3, "at": "q = (1/7, 0, −1/5)", "equivalent_wavevectors": 2, "frequency_cm-1": 18, "speed_km_per_s": 2.3, "lifetime_ps": 19, "percent_of_heat": 2.1}], "heat_capacity_weighted_anharmonic_linewidth_percent_of_frequency": 4.0, "cubic_forces_at_classical_thermal_displacements_percent_of_harmonic": 18, "four_phonon_percent_of_heat_carrying_phonons_scattering": 11, "tunnelling_percent_of_conductivity": 22}, "ground_state": {"method": "r²SCAN+rVV10", "program": "dft", "energy_above_hull_meV_per_atom": 0, "magnetic_order": "none"}, "notes_on_the_results": {"notes": ["The direction of the lowest principal value lies along b.", "The conductivity would be 10% higher without four-phonon scattering, and unchanged in the relaxation-time approximation.", "Our own correction for the longest sound waves, which phono3py's mesh samples poorly, gives 14% of the conductivity.", "The grains' walls are taken to scatter every phonon. The conductivity in grains includes 0.14 W/(m K) of tunnelling, which was calculated again with the walls' scattering added to the modes' widths. The values by axis within one grain include tunnelling.", "Tunnelling isn't calculated again for the mean values without four-phonon scattering and with one isotope of each element, but is held at 0.14 W/(m K).", "By the fitted force constants, the lowest optical mode at Γ is 25 cm⁻¹, with 39% of its kinetic energy on Sn (25% on Sn2 and 14% on Sn1), 26% on S, 19% on Sb and 15% on Cs; and the lowest mode of the waves that double the cell, at q = (0, 1/2, 0), is 17 cm⁻¹, with 33% of its kinetic energy on Sn (22% on Sn2 and 11% on Sn1), 26% on S, 21% on Cs and 20% on Sb. Under 40 cm⁻¹ the fit can be off by tens of cm⁻¹, and can hide a weak instability. A mode can be low because its atoms are heavy, so these shares needn't show which atom is held most loosely.", "A separate calculation of its harmonic spectrum, by frozen waves, found no imaginary mode at its own wavevectors."]}, "run_times": {"this_property": ["Drawing of randomly displaced supercells: 3 s on 4 vCPUs (Intel Xeon).", "r²SCAN+rVV10 single point, 74 runs: from 15 s (102 atoms, 3 k-points) to 97 s (170 atoms, 2 k-points) on 16 vCPUs, summing to 43 min.", "r²SCAN DFPT permittivity and Born charges with their ground state (34 atoms, 20 k-points, further k-points of its own for the field's response): 93 s on 16 vCPUs (Intel Xeon).", "phono3py and FourPhonon, phonon Boltzmann transport with three-phonon scattering and randomly sampled four-phonon processes, after a fit of force constants to given forces (34 atoms, 175 three-phonon q-points): 10 min on 16 vCPUs (Intel Xeon).", "Together these used 15 vCPU-hours."]}}